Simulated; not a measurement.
{"formula": "InPO4·H2O", "space_group": "P-1", "property": "orbital make-up of the electronic states", "method": {"name": "r²SCAN, with Löwdin's projections of the states", "program": "our DFT code", "known_error": "In our tests on 61 crystals, our DFT code and VASP agreed within 0.05 eV on a centre and 1 point on a share nine times in ten, but another choice of orbitals often changes a share by 10 to 60% of itself, and typically moves a centre by 0.1 eV, or by 0.3 for an early metal's d and 0.7 for a metal's p."}, "notes": ["Our DFT code projects the states on free atoms' orbitals, made orthogonal by Löwdin's method, and our own script averages over energy, so counts and shares are approximate.", "A shell's centre is the mean energy of the middle 80% of its filled states, over all its element's atoms, and its marks are the means around their 10% and 90% points. Its count includes its share of the bonds, so a formally empty shell has one too.", "What a shell has below the lowest energy that is counted, as in the 2s bands of N, O and F, is left out, so its count can be short.", "Energies are from the valence-band top, and states are counted down to −12 eV, or −17 for In 5s. A shell may have gaps between its marks, so its centre is a mean and needn't be a level. Weight in a distant band can pull a mark far out, and the centre too.", "The shares of the highest filled and the lowest empty state are means over any states that are degenerate with them. Those within 0.3 eV can differ, since a flatter band nearby can outweigh that state.", "The rest of the states lies in shells that aren't named, such as most elements' outer s, or in no orbital, as between the atoms.", "These states are calculated without spin–orbit coupling, which would split In 5p.", "The remaining notes are on the crystal's structure and ground state.", "The gap in r²SCAN is typically 20 to 30% too narrow, by our tests."], "values": {"filled_shells": {"In 5s": {"electrons_per_atom": 0.5, "centre_eV": -6.15, "lower_mark_eV": -8.2, "upper_mark_eV": -2.8}, "In 5p": {"electrons_per_atom": 0.7, "centre_eV": -4.38, "lower_mark_eV": -7.2, "upper_mark_eV": -1.9}, "H 1s": {"electrons_per_atom": 0.4, "centre_eV": -6.89, "lower_mark_eV": -7.7, "upper_mark_eV": -3.9}, "P 3p": {"electrons_per_atom": 1.0, "centre_eV": -4.69, "lower_mark_eV": -6.3, "upper_mark_eV": -2.4}, "O 2p": {"electrons_per_atom": 5.0, "centre_eV": -2.71, "lower_mark_eV": -6.7, "upper_mark_eV": -0.4}}, "shares_within_0.3_eV_of_the_valence_band_top_percent": {"O 2p": 97, "In 5p": 1, "the rest": 2}, "shares_within_0.3_eV_of_the_conduction_band_bottom_percent": {"In 5s": 50, "O 2p": 7, "H 1s": 7, "In 5p": 2, "P 3p": 1, "the rest": 33}, "shares_of_the_highest_filled_state_percent": {"O 2p": 97, "In 5p": 1, "the rest": 2}, "shares_of_the_lowest_empty_state_percent": {"In 5s": 51, "H 1s": 8, "O 2p": 6, "the rest": 35}}, "structure": {"cell": {"a": 5.453, "b": 5.531, "c": 6.563, "alpha": 97.44, "beta": 94.6, "gamma": 107.34}, "sites": [["In", "2i", 0.1404, 0.232, 0.2204], ["H", "2i", 0.4072, 0.8532, 0.2537], ["H", "2i", 0.4161, 0.8735, 0.7868], ["P", "2i", 0.2316, 0.3762, 0.7447], ["O", "2i", 0.0839, 0.271, 0.5307], ["O", "2i", 0.1392, 0.1604, 0.8816], ["O", "2i", 0.1714, 0.618, 0.8413], ["O", "2i", 0.4232, 0.0365, 0.2651], ["O", "2i", 0.4733, 0.5645, 0.2507]], "relaxed_in": "r²SCAN", "starting_structure": "a measured one from the Crystallography Open Database"}, "ground_state": {"method": "r²SCAN", "program": "our DFT code", "energy_above_hull_meV_per_atom": 0, "magnetic_order": "none"}, "run_times": {"this_property": ["Our DFT code, r²SCAN single point with density of states (18 atoms, 100 k-points, 1,089-point k-mesh for the density of states): 34 s on 16 vCPUs (AMD EPYC)."]}}